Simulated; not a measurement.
{"series": "A metal's adatom takes a ligand from the terrace and desorbs (the metal and its face: Ru on Ru(10-10); the atoms of that element that it already has: 0; its other ligands, which are O atoms: 3; the atoms of that element on the cell's terrace: 4)", "what_changes": "the element that it takes", "about": "These values are gathered from the members' own records, and the series may have further members that aren't given here. A pair of members is compared in the methods that have both. The methods disagree on it if two put it in opposite orders, each by more than any stated margin, and it's otherwise too close to tell if one is within that margin. Signs are counted likewise. A percentage is null where the mean size is within the margin. Agreement between methods doesn't show that they're right.", "quantities": [{"quantity": "the barrier to the ligand's uptake, from the lowest earlier minimum, in eV", "methods_and_checks": [{"for": ["F"], "about": "Plane-wave PAW DFT on slabs in the DFT code, with no zero-point terms. A learned potential proposed the structures, r²SCAN+rVV10 converged them, and any other method is a single point on those. This sort of step hasn't been checked against measurements. In a related check of 14 measured bonds of H, O, Cl and I atoms to metals, r²SCAN+rVV10 overbound by a mean 12% (28% in the four with a halogen), where RPBE erred by 5%. The methods' agreement is therefore also counted without them. Each member's path starts from just one arrangement. So a difference of several tenths of an eV, or as much as a barrier itself, may only reflect the side from which the ligand comes, or a missed path."}, {"for": ["Cl"], "about": "Plane-wave PAW DFT on slabs in the DFT code, with no zero-point terms. A learned potential proposed the structures, r²SCAN+rVV10 converged them, and any other method is a single point on those. This sort of step hasn't been checked against measurements. In a related check of 14 measured bonds of H, O, Cl and I atoms to metals, r²SCAN+rVV10 overbound by a mean 12% (28% in the four with a halogen), where RPBE erred by 5%. RPBE has no dispersion term, so can put a state that dispersion binds, as it does a large adsorbed molecule, far too high. The methods' agreement is therefore also counted without it. Each member's path starts from just one arrangement. So a difference of several tenths of an eV, or as much as a barrier itself, may only reflect the side from which the ligand comes, or a missed path."}], "members": [{"member": "F", "note": "Its own record lists a doubt. Its saddle is very loose, or another motion's. The barrier's saddle is that of the approach across the terrace, with the new bond's atoms still 4.0 Å apart. The new bond forms over another saddle than the barrier's, which r²SCAN+rVV10 puts at +0.10 eV from the surface before the step.", "r²SCAN+rVV10": 0.15, "rev-vdW-DF2": 0.09, "RPBE": 0.01}, {"member": "Cl", "note": "Its own record lists a doubt.", "r²SCAN+rVV10": 0.18, "rev-vdW-DF2": 0.18, "RPBE": 0.11}], "agreement": {"margin": 0.03, "rev-vdW-DF2 against r²SCAN+rVV10": {"on_each_member's_sign": {"agree": 2, "disagree": 0}, "on_each_pair's_order": {"agree": 0, "disagree": 0, "too_close_to_tell": 1}, "mean_difference": -0.03, "mean_absolute_difference_as_percent_of_the_mean_size": 18.2, "mean_absolute_difference_in_changes_between_members_as_percent_of_their_mean_size": null}, "RPBE against r²SCAN+rVV10": {"on_each_member's_sign": {"agree": 1, "disagree": 0, "too_close_to_tell": 1}, "on_each_pair's_order": {"agree": 0, "disagree": 0, "too_close_to_tell": 1}, "mean_difference": -0.105, "mean_absolute_difference_as_percent_of_the_mean_size": 63.6, "mean_absolute_difference_in_changes_between_members_as_percent_of_their_mean_size": null}}}, {"quantity": "the reaction energy of the ligand's uptake, to the lowest adsorbed product found, in eV", "methods_and_checks": [{"for": ["F"], "about": "Plane-wave PAW DFT on slabs in the DFT code, with no zero-point terms. A learned potential proposed the structures, r²SCAN+rVV10 converged them, and any other method is a single point on those. This sort of step hasn't been checked against measurements. In a related check of 14 measured bonds of H, O, Cl and I atoms to metals, r²SCAN+rVV10 overbound by a mean 12% (28% in the four with a halogen), where RPBE erred by 5%. The methods' agreement is therefore also counted without them."}, {"for": ["Cl"], "about": "Plane-wave PAW DFT on slabs in the DFT code, with no zero-point terms. A learned potential proposed the structures, r²SCAN+rVV10 converged them, and any other method is a single point on those. This sort of step hasn't been checked against measurements. In a related check of 14 measured bonds of H, O, Cl and I atoms to metals, r²SCAN+rVV10 overbound by a mean 12% (28% in the four with a halogen), where RPBE erred by 5%. RPBE has no dispersion term, so can put a state that dispersion binds, as it does a large adsorbed molecule, far too high. The methods' agreement is therefore also counted without it."}], "members": [{"member": "F", "note": "Its own record lists a doubt.", "r²SCAN+rVV10": -0.2, "rev-vdW-DF2": -0.16, "RPBE": -0.1}, {"member": "Cl", "note": "Its own record lists a doubt.", "r²SCAN+rVV10": -0.17, "rev-vdW-DF2": -0.14, "RPBE": -0.15}], "agreement": {"margin": 0.03, "rev-vdW-DF2 against r²SCAN+rVV10": {"on_each_member's_sign": {"agree": 2, "disagree": 0}, "on_each_pair's_order": {"agree": 0, "disagree": 0, "too_close_to_tell": 1}, "mean_difference": 0.035, "mean_absolute_difference_as_percent_of_the_mean_size": 18.9, "mean_absolute_difference_in_changes_between_members_as_percent_of_their_mean_size": null}, "RPBE against r²SCAN+rVV10": {"on_each_member's_sign": {"agree": 2, "disagree": 0}, "on_each_pair's_order": {"agree": 0, "disagree": 0, "too_close_to_tell": 1}, "mean_difference": 0.06, "mean_absolute_difference_as_percent_of_the_mean_size": 32.4, "mean_absolute_difference_in_changes_between_members_as_percent_of_their_mean_size": null}}}, {"quantity": "the desorption energy of the lowest adsorbed product found, in eV", "methods_and_checks": [{"for": ["F"], "about": "Plane-wave PAW DFT on slabs in the DFT code, with no zero-point terms. A learned potential proposed the structures, r²SCAN+rVV10 converged them, and any other method is a single point on those. This sort of step hasn't been checked against measurements. In a related check of 14 measured bonds of H, O, Cl and I atoms to metals, r²SCAN+rVV10 overbound by a mean 12% (28% in the four with a halogen), where RPBE erred by 5%. The methods' agreement is therefore also counted without them."}, {"for": ["Cl"], "about": "Plane-wave PAW DFT on slabs in the DFT code, with no zero-point terms. A learned potential proposed the structures, r²SCAN+rVV10 converged them, and any other method is a single point on those. This sort of step hasn't been checked against measurements. In a related check of 14 measured bonds of H, O, Cl and I atoms to metals, r²SCAN+rVV10 overbound by a mean 12% (28% in the four with a halogen), where RPBE erred by 5%. RPBE has no dispersion term, so can put a state that dispersion binds, as it does a large adsorbed molecule, far too high. The methods' agreement is therefore also counted without it."}], "members": [{"member": "F", "note": "Its own record lists a doubt.", "r²SCAN+rVV10": 7.09, "rev-vdW-DF2": 6.42, "RPBE": 4.38}, {"member": "Cl", "note": "Its own record lists a doubt.", "r²SCAN+rVV10": 7.41, "rev-vdW-DF2": 6.71, "RPBE": 4.11}], "agreement": {"margin": 0.03, "all methods but RPBE": {"on_each_member's_sign": {"agree": 2, "disagree": 0}, "on_each_pair's_order": {"agree": 1, "disagree": 0}}, "all methods": {"on_each_member's_sign": {"agree": 2, "disagree": 0}, "on_each_pair's_order": {"agree": 0, "disagree": 1}}, "rev-vdW-DF2 against r²SCAN+rVV10": {"on_each_member's_sign": {"agree": 2, "disagree": 0}, "on_each_pair's_order": {"agree": 1, "disagree": 0}, "mean_difference": -0.685, "mean_absolute_difference_as_percent_of_the_mean_size": 9.4, "mean_absolute_difference_in_changes_between_members_as_percent_of_their_mean_size": 9.4}, "RPBE against r²SCAN+rVV10": {"on_each_member's_sign": {"agree": 2, "disagree": 0}, "on_each_pair's_order": {"agree": 0, "disagree": 1}, "mean_difference": -3.0, "mean_absolute_difference_as_percent_of_the_mean_size": 41.4, "mean_absolute_difference_in_changes_between_members_as_percent_of_their_mean_size": 184.4}}}, {"quantity": "the reaction energy, to the product in the gas, in eV", "methods_and_checks": [{"for": ["F"], "about": "Plane-wave PAW DFT on slabs in the DFT code, with no zero-point terms. A learned potential proposed the structures, r²SCAN+rVV10 converged them, and any other method is a single point on those. This sort of step hasn't been checked against measurements. In a related check of 14 measured bonds of H, O, Cl and I atoms to metals, r²SCAN+rVV10 overbound by a mean 12% (28% in the four with a halogen), where RPBE erred by 5%. The methods' agreement is therefore also counted without them."}, {"for": ["Cl"], "about": "Plane-wave PAW DFT on slabs in the DFT code, with no zero-point terms. A learned potential proposed the structures, r²SCAN+rVV10 converged them, and any other method is a single point on those. This sort of step hasn't been checked against measurements. In a related check of 14 measured bonds of H, O, Cl and I atoms to metals, r²SCAN+rVV10 overbound by a mean 12% (28% in the four with a halogen), where RPBE erred by 5%. RPBE has no dispersion term, so can put a state that dispersion binds, as it does a large adsorbed molecule, far too high. The methods' agreement is therefore also counted without it."}], "members": [{"member": "F", "note": "Its own record lists a doubt.", "r²SCAN+rVV10": 6.89, "rev-vdW-DF2": 6.26, "RPBE": 4.27}, {"member": "Cl", "note": "Its own record lists a doubt.", "r²SCAN+rVV10": 7.25, "rev-vdW-DF2": 6.57, "RPBE": 3.96}], "agreement": {"margin": 0.03, "all methods but RPBE": {"on_each_member's_sign": {"agree": 2, "disagree": 0}, "on_each_pair's_order": {"agree": 1, "disagree": 0}}, "all methods": {"on_each_member's_sign": {"agree": 2, "disagree": 0}, "on_each_pair's_order": {"agree": 0, "disagree": 1}}, "rev-vdW-DF2 against r²SCAN+rVV10": {"on_each_member's_sign": {"agree": 2, "disagree": 0}, "on_each_pair's_order": {"agree": 1, "disagree": 0}, "mean_difference": -0.655, "mean_absolute_difference_as_percent_of_the_mean_size": 9.3, "mean_absolute_difference_in_changes_between_members_as_percent_of_their_mean_size": 13.9}, "RPBE against r²SCAN+rVV10": {"on_each_member's_sign": {"agree": 2, "disagree": 0}, "on_each_pair's_order": {"agree": 0, "disagree": 1}, "mean_difference": -2.96, "mean_absolute_difference_as_percent_of_the_mean_size": 41.8, "mean_absolute_difference_in_changes_between_members_as_percent_of_their_mean_size": 186.1}}}]}